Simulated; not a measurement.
{"formula": "PrCu3Fe4O12", "space_group": "Im-3", "property": "surface energy and band edges", "of": {"face": "(1 0 0)", "terminations": ["2 O, with 2 O at 0.16 Å and 4 Fe at 0.62 Å beneath it as cut", "PrCu3O4, with 2 O at 1.24 Å beneath it as cut"]}, "method": {"name": "r²SCAN+U (U = 2.5 eV on Fe) on a slab", "program": "our DFT code"}, "notes": ["The cut breaks 7.3 Cu–O (1.86 Å), 7.3 Fe–O (2.01 Å) and 7.3 Pr–O (2.62 Å) bonds per nm², for the two new faces together.", "The slab's two sides differ, so its energy and stress are their means, and any pair of numbers is in the order of the terminations.", "With a U, the d or f electrons at a face may have several states, and no other was sought.", "The slab is bare and stoichiometric. A learned potential (PET-OMat) chose its cut.", "The remaining notes are on the crystal's structure and ground state.", "The measured crystal that matches it was made under high pressure, and may be only metastable at normal pressure.", "Pr is calculated as trivalent, with its 4f electrons held in the core, so their moment and levels are left out. Its PAW file is pslibrary's, regenerated with an added f projector that was set by agreement with VASP.", "Pr's filled 4f level can really lie above the anions' bands, and narrow the gap greatly.", "In our tests on oxides, the gap in r²SCAN with a U missed measured ones by 0.5 eV on average, and was about as often too wide as too narrow.", "r²SCAN+U can choose the wrong magnetic order, or give one to a crystal that really has none."], "caution": "Some of these results are doubtful; see the notes after them.", "structure": {"cell": {"a": 7.412}, "sites": [["Pr", "2a", 0, 0, 0], ["Cu", "6b", 0, 0.5, 0.5], ["Fe", "8c", 0.25, 0.25, 0.25], ["O", "24g", 0, 0.1667, 0.312]], "relaxed_in": "r²SCAN+U (U = 2.5 eV on Fe)", "starting_structure": "a measured one from the Crystallography Open Database", "slab": {"atoms": 120, "thickness_A": 22.2, "surface_cell": {"a": 7.41, "b": 7.41, "gamma": 90.0}}}, "values": {"mean_surface_energy_J_per_m2": null, "ionisation_energy_eV": null, "electron_affinity_eV": null}, "ground_state": {"method": "r²SCAN+U", "program": "our DFT code", "energy_above_hull_meV_per_atom": 0, "magnetic_order_without_4f_moments": "antiferromagnetic"}, "notes_on_the_results": {"notes": ["As cut, the slab has an electric field inside, from a polar cut or from charge that passes between its sides, and it wasn't relaxed. Another termination of this face needn't have one. Such a field tilts a slab's levels, and makes its energy depend on its thickness. So its figures are unreliable, and none is given as a value."], "on_the_method": {"known_error": "None applies, since it gives no value."}}, "run_times": {"this_property": ["The learned potential PET-OMat, first guess at the structure, which DFT may not use (40 atoms): 14 s on 4 vCPUs (AMD EPYC).", "The learned potential PET-OMat, screening and relaxations of candidate slabs, 7 runs: from 9 s (at most 96 atoms) to 4.2 min (at most 196 atoms, 1 face) on 16 vCPUs, summing to 16 min.", "Our DFT code, r²SCAN+U single point, 14 runs (spin-polarised): from 58 s (80 atoms, 6 k-points, cell with vacuum) to 21 min (240 atoms, 4 k-points, cell with vacuum) on 16 vCPUs, summing to 2.3 h.", "Our DFT code, r²SCAN+U single point, 4 runs (40 atoms, spin-polarised): from 59 s (30 k-points) to 1.8 min (24 k-points) on 4 vCPUs, summing to 5.2 min.", "Our DFT code, r²SCAN+U single point, 4 runs (30 k-points, spin-polarised, cell with vacuum): from 12 min (160 atoms) to 96 min (240 atoms) on 32 vCPUs, summing to 3.3 h.", "Our DFT code, r²SCAN+U relaxation in a fixed cell, 5 runs (spin-polarised, cell with vacuum): from 3.0 min (80 atoms, 6 k-points, 7 steps) to 26 min (160 atoms, 4 k-points, 25 steps) on 16 vCPUs (AMD EPYC), summing to 59 min.", "Our DFT code, r²SCAN+U relaxation in a fixed cell, 4 runs (12 k-points, spin-polarised, cell with vacuum): from 13 min (160 atoms, 6 steps) to 40 min (240 atoms, 10 steps) on 32 vCPUs, summing to 97 min.", "Our DFT code, r²SCAN+U single point with band energies (120 atoms, 48 k-points, bands at 14 k-points, spin-polarised, cell with vacuum): 17 min on 16 vCPUs (AMD EPYC).", "Our DFT code, r²SCAN+U single point with band energies (40 atoms, 3×3×3 k-mesh, bands at 1 k-point, spin-polarised): 34 s on 4 vCPUs (Intel Xeon).", "Our DFT code, r²SCAN+U single point with band energies, 2 runs (240 atoms, 30 k-points, bands at 14 k-points, spin-polarised, cell with vacuum): 71 to 93 min each on 32 vCPUs (Intel Xeon).", "Our DFT code, HSE06 single point with band energies (40 atoms, 3×3×3 k-mesh, bands at 2 k-points, spin-polarised): 4.2 min on 32 vCPUs (AMD EPYC).", "Our DFT code, HSE06 single point, with its SCF unconverged (80 atoms, 6 k-points, spin-polarised, cell with vacuum): 15 min on 32 vCPUs (AMD EPYC).", "Our DFT code, HSE06 single point (80 atoms, 6 k-points, spin-polarised, cell with vacuum): 2.9 h on 32 vCPUs (AMD EPYC).", "Together these used 409 vCPU-hours.", "These runs were for 5 cuts of its faces together."]}}